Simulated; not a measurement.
{"material": "amorphous SiO₂/largely crystalline HfO₂ with an oxide layer of 75% Lu and 25% Nb", "family": "dipole layers between amorphous silica and largely crystalline hafnia", "design": {"dopant": "Lu", "codopant": "Nb", "share": 25}, "added_cations_1e14_per_cm2": {"Lu": 5.44, "Nb": 1.81}, "method": "Learned potentials made this structure. NEP89 quenched the two films, and PET-MAD relaxed them, and then, with every mass set to 25 u, melted the middle of the stack at 5000 K, held it at 3200 K for 4.5 ps, cooled it to 1400 K in 9 ps and then to 100 K, and relaxed it. r²SCAN at 500 eV (PAW, Γ point, dipole correction) then relaxed it for up to 12 steps, towards 0.12 eV/Å. Atoms tagged 0 stayed where the potentials put them, and those tagged 2 moved as one body. The undoped stacks' and crystalline oxides' values were calculated beforehand in the DFT code, with the same PAW files. A threshold shift is the vacuum step of a blank, which is the same stack with a layer of HfO₂, less this stack's.", "check_against_measurements": "This method missed its check: for six elements, differences between mean shifts were 0.32 V off, where 0.25 was allowed and predicting no change gives 0.44. That supports a large change's direction, and not its size. The other quantities are unchecked. No measured shift was compared for Lu. No measured shift was compared for Nb.", "limits": "There is no silicon channel, gate metal or fixed charge, and the layer was put at the interface by hand. The potentials have no explicit long-range electrostatics. PET-MAD's energies favour large dipoles more than r²SCAN's do, so it probably exaggerates differences between layers. The slab's free faces can set its gap. The melt's height is fixed by an assumed volume for each oxide, which the added thickness mostly repeats.", "note": "This is one small glass. Its step scatters from glass to glass by 0.6 to 1.2 V, depending on the layer, so only the mean of many is a prediction. A state's shares are as the DFT code divides it among the atoms, and another division would give other shares.", "zero_of_the_shifts": "The blank only adds HfO₂ to HfO₂, which should shift nothing, yet its vacuum step lies 0.26 ± 0.05 V from that of the stack with no layer, for an unknown cause. So the zero of these shifts is unsure by about that much, and those from the blank were mostly more negative than the measured ones. This layer's mean shift is negative from the blank and positive from the stack with no layer, so the calculation doesn't show which way it moves a threshold.", "threshold_shift_of_all_cells_V": {"mean": -0.088, "standard_error": 0.078, "cells": 126, "mean_from_the_stack_with_no_layer": 0.186}, "r2SCAN": {"vacuum_step_hafnia_less_silica_eV": -1.531, "slab_gap_eV": 2.693, "highest_filled_state_shares": {"O": 0.91, "Si": 0.0, "Hf": 0.03, "Lu": 0.06, "Nb": 0.0}, "lowest_empty_state_shares": {"O": 0.3, "Si": 0.0, "Hf": 0.07, "Lu": 0.01, "Nb": 0.62}, "threshold_shift_V": -0.365, "largest_force_left_eV_per_angstrom": 0.15, "dopants": {"Lu": {"effective_coordination_number": 5.02, "oxygen_bond_angstrom": 2.192, "share_of_its_oxygens_on_Si": 0.57, "share_of_its_oxygens_on_Hf": 0.61}, "Nb": {"effective_coordination_number": 4.84, "oxygen_bond_angstrom": 1.94, "share_of_its_oxygens_on_Si": 0.27, "share_of_its_oxygens_on_Hf": 0.64}}, "Si_O_Si_bridges": 36, "oxygens_on_one_Si": 24, "O_O_bonds": 0}, "structure_from_the_learned_potentials": {"cell_angstrom": [10.5, 10.5, 29.0], "elements": "O O O O Si Si O Si Si Si Si O O Si O O O O Si O O O Si O O O Si Si O Si Si Si Si O O O O Si O O O Si O Si O O O O Si O O O O O O Si Si O Si O O O O O Si O O O O Si O O Hf O O O O O O O O O O O O O O Hf O Hf O Hf O O Hf O O O O O Hf Hf O Hf O O O O O Hf O Hf Hf Hf O Hf O Hf O Hf O O O O O O Hf Hf Hf O Hf O O O Hf Hf Hf O O O O Hf Hf O O O O O O O Lu Lu O Lu Nb O Lu Nb O O O Lu O O Lu O", "tags": "1110011010111111010010010010010001010111011110111000001101001110101001011121111211222112221122121211212122222221122212121212111222121121211211121111111111111111111111", "positions_angstrom": [[1.939, 4.208, 11.105], [0.285, 5.86, 19.832], [0.019, 4.26, 17.879], [1.158, 9.436, 7.247], [10.282, 9.322, 8.053], [6.78, 6.102, 12.374], [0.49, 0.646, 11.635], [3.871, 9.848, 6.561], [5.653, 3.5, 16.427], [7.702, 5.45, 6.512], [4.189, 0.056, 9.454], [4.009, 6.31, 10.852], [0.99, 6.578, 10.535], [0.091, 4.62, 13.46], [0.5, 6.188, 13.067], [10.052, 3.658, 12.198], [6.388, 6.367, 6.313], [3.19, 10.476, 10.786], [8.786, 3.986, 8.906], [4.925, 8.612, 6.391], [10.286, 4.506, 9.337], [4.45, 1.598, 8.883], [5.206, 7.167, 7.074], [6.946, 2.451, 16.422], [5.641, 7.363, 8.639], [8.546, 9.056, 5.473], [0.866, 7.388, 11.959], [4.771, 2.083, 7.369], [7.656, 3.997, 5.778], [1.213, 5.074, 9.917], [1.164, 9.407, 5.635], [3.706, 4.853, 7.969], [9.131, 0.048, 5.876], [4.974, 4.892, 9.04], [3.899, 6.18, 7.034], [8.088, 3.52, 10.27], [9.299, 10.493, 7.506], [8.444, 3.631, 11.843], [5.584, 9.931, 9.911], [6.896, 7.466, 13.204], [9.624, 7.906, 7.592], [3.178, 9.672, 12.276], [2.152, 8.361, 12.235], [8.026, 0.813, 12.978], [9.701, 2.337, 16.637], [0.422, 7.996, 5.227], [3.774, 3.021, 12.352], [6.555, 6.679, 10.817], [5.273, 6.307, 9.83], [3.931, 3.467, 7.138], [6.352, 2.299, 7.237], [4.395, 0.877, 6.326], [0.125, 0.099, 5.17], [2.744, 9.601, 5.376], [9.042, 0.897, 14.204], [4.283, 7.218, 16.603], [9.46, 7.758, 5.957], [10.14, 8.459, 11.947], [7.792, 2.586, 6.584], [8.871, 6.288, 5.737], [4.647, 9.073, 12.6], [7.736, 2.356, 12.515], [8.507, 10.397, 11.603], [8.246, 1.367, 5.594], [3.953, 0.721, 19.779], [8.867, 2.793, 7.795], [0.245, 0.501, 17.83], [2.251, 5.004, 8.668], [7.91, 5.144, 8.118], [10.072, 9.931, 11.205], [3.472, 9.816, 8.149], [10.307, 9.525, 9.642], [2.669, 4.421, 15.486], [3.547, 7.956, 17.962], [1.469, 9.433, 23.828], [5.583, 5.071, 12.649], [8.616, 7.927, 18.122], [7.542, 9.533, 15.962], [5.479, 5.786, 19.308], [6.712, 5.934, 23.83], [3.44, 9.561, 20.097], [0.505, 9.499, 19.839], [1.784, 7.682, 22.011], [9.527, 9.437, 23.778], [9.523, 5.942, 23.785], [2.816, 0.375, 13.367], [7.908, 4.183, 18.371], [5.564, 0.685, 23.399], [4.314, 4.192, 21.818], [8.156, 5.938, 22.308], [6.217, 8.294, 19.211], [4.52, 7.571, 19.753], [4.314, 0.685, 21.813], [7.039, 4.187, 22.015], [7.25, 6.361, 18.194], [7.038, 0.686, 22.014], [3.021, 5.972, 20.007], [4.27, 5.945, 23.776], [5.443, 0.581, 19.087], [0.253, 2.403, 19.615], [5.568, 4.186, 23.402], [1.944, 9.544, 18.195], [7.038, 7.686, 22.017], [4.092, 4.206, 19.524], [1.787, 0.685, 22.011], [9.566, 0.686, 21.824], [9.526, 2.436, 23.779], [6.713, 9.436, 23.83], [1.784, 4.188, 22.005], [2.902, 9.434, 22.294], [4.271, 9.437, 23.768], [9.615, 0.513, 19.694], [9.803, 7.798, 19.722], [0.321, 0.684, 23.406], [9.565, 4.188, 21.825], [5.563, 7.686, 23.403], [8.614, 5.984, 16.698], [0.322, 4.185, 23.406], [5.191, 3.372, 18.035], [0.319, 7.683, 23.409], [10.222, 9.226, 15.649], [1.468, 5.931, 23.829], [8.504, 9.424, 20.287], [1.468, 2.438, 23.822], [2.438, 3.871, 18.41], [3.739, 2.334, 20.269], [9.164, 0.23, 16.091], [2.904, 5.936, 22.297], [8.154, 9.436, 22.307], [4.271, 2.437, 23.767], [9.479, 4.212, 19.698], [6.712, 2.436, 23.826], [4.035, 7.864, 15.189], [1.997, 2.478, 16.18], [8.156, 2.436, 22.305], [8.5, 4.044, 16.27], [2.903, 2.438, 22.292], [8.087, 0.438, 18.116], [8.323, 2.361, 20.216], [9.566, 7.683, 21.824], [8.294, 6.055, 20.088], [1.58, 5.723, 18.293], [6.462, 9.624, 17.666], [4.313, 7.684, 21.815], [6.688, 10.464, 13.268], [6.492, 4.843, 16.145], [8.066, 5.128, 12.346], [0.804, 7.669, 18.077], [2.216, 9.879, 16.358], [2.777, 0.879, 18.582], [10.168, 7.309, 16.249], [3.382, 0.781, 15.511], [3.777, 5.674, 16.829], [6.91, 2.171, 18.656], [0.87, 2.404, 17.728], [5.92, 7.512, 16.86], [5.85, 8.839, 14.638], [3.742, 4.822, 12.211], [5.107, 10.281, 16.331], [1.366, 3.694, 13.905], [9.485, 4.594, 14.617], [1.767, 2.173, 12.267], [4.377, 3.131, 15.523], [1.275, 5.733, 16.223], [6.498, 9.106, 11.534], [3.211, 5.444, 13.842]]}, "structure_after_r2SCAN": {"cell_angstrom": [10.5, 10.5, 29.0], "elements": "O O O O Si Si O Si Si Si Si O O Si O O O O Si O O O Si O O O Si Si O Si Si Si Si O O O O Si O O O Si O Si O O O O Si O O O O O O Si Si O Si O O O O O Si O O O O Si O O Hf O O O O O O O O O O O O O O Hf O Hf O Hf O O Hf O O O O O Hf Hf O Hf O O O O O Hf O Hf Hf Hf O Hf O Hf O Hf O O O O O O Hf Hf Hf O Hf O O O Hf Hf Hf O O O O Hf Hf O O O O O O O Lu Lu O Lu Nb O Lu Nb O O O Lu O O Lu O", "tags": "1110011010111111010010010010010001010111011110111000001101001110101001011121111211222112221122121211212122222221122212121212111222121121211211121111111111111111111111", "positions_angstrom": [[1.949, 4.143, 11.063], [0.194, 5.523, 19.528], [-0.019, 3.892, 17.539], [1.158, 9.436, 7.247], [10.282, 9.322, 8.053], [6.83, 6.029, 12.309], [0.541, 0.519, 11.642], [3.871, 9.848, 6.561], [5.735, 3.29, 16.163], [7.702, 5.45, 6.512], [4.212, 0.056, 9.425], [4.034, 6.276, 10.802], [0.978, 6.514, 10.51], [0.212, 4.442, 13.281], [0.554, 6.097, 13.051], [10.055, 3.59, 12.042], [6.388, 6.367, 6.313], [3.216, 10.458, 10.769], [8.786, 3.986, 8.906], [4.925, 8.612, 6.391], [10.284, 4.471, 9.324], [4.45, 1.598, 8.883], [5.206, 7.167, 7.074], [7.026, 2.247, 16.106], [5.641, 7.363, 8.639], [8.546, 9.056, 5.473], [0.89, 7.316, 11.92], [4.771, 2.083, 7.369], [7.656, 3.997, 5.778], [1.21, 5.015, 9.902], [1.164, 9.407, 5.635], [3.706, 4.853, 7.969], [9.131, 0.048, 5.876], [4.996, 4.861, 9.013], [3.899, 6.18, 7.034], [8.034, 3.499, 10.234], [9.299, 10.493, 7.506], [8.442, 3.569, 11.792], [5.615, 9.93, 9.827], [6.997, 7.398, 13.107], [9.624, 7.906, 7.592], [3.249, 9.535, 12.202], [2.175, 8.28, 12.169], [8.014, 0.709, 12.849], [9.751, 1.959, 16.313], [0.422, 7.996, 5.227], [3.942, 2.874, 12.062], [6.621, 6.584, 10.743], [5.3, 6.273, 9.797], [3.931, 3.467, 7.138], [6.352, 2.299, 7.237], [4.395, 0.877, 6.326], [0.125, 0.099, 5.17], [2.744, 9.601, 5.376], [9.068, 0.617, 14.03], [4.242, 6.844, 16.336], [9.46, 7.758, 5.957], [10.144, 8.365, 11.928], [7.792, 2.586, 6.584], [8.871, 6.288, 5.737], [4.705, 8.888, 12.408], [7.774, 2.288, 12.495], [8.524, 10.335, 11.469], [8.246, 1.367, 5.594], [3.847, 0.379, 19.347], [8.867, 2.793, 7.795], [0.246, 0.117, 17.518], [2.251, 5.004, 8.668], [7.91, 5.144, 8.118], [10.097, 9.841, 11.191], [3.472, 9.816, 8.149], [10.349, 9.462, 9.636], [2.772, 4.058, 15.282], [3.232, 7.335, 17.659], [1.363, 9.059, 23.501], [5.628, 5.017, 12.585], [8.105, 7.647, 17.989], [7.547, 9.142, 15.745], [5.397, 5.458, 19.079], [6.605, 5.561, 23.504], [3.234, 9.275, 19.692], [0.379, 9.081, 19.517], [1.677, 7.309, 21.684], [9.421, 9.064, 23.452], [9.417, 5.568, 23.459], [2.946, 0.204, 13.329], [7.918, 3.777, 18.105], [5.458, 0.311, 23.073], [4.208, 3.818, 21.491], [8.05, 5.564, 21.982], [5.883, 8.312, 19.269], [4.397, 7.215, 19.437], [4.208, 0.311, 21.486], [6.933, 3.813, 21.688], [7.157, 5.86, 17.86], [6.932, 0.312, 21.688], [2.902, 5.558, 19.736], [4.164, 5.571, 23.449], [5.399, 0.353, 18.838], [0.258, 2.047, 19.296], [5.462, 3.813, 23.076], [1.785, 9.105, 17.844], [6.932, 7.313, 21.691], [4.013, 3.844, 19.216], [1.681, 0.311, 21.684], [9.46, 0.313, 21.498], [9.419, 2.062, 23.453], [6.606, 9.063, 23.504], [1.678, 3.815, 21.679], [2.796, 9.06, 21.968], [4.164, 9.064, 23.441], [9.591, 0.161, 19.402], [9.572, 7.428, 19.352], [0.215, 0.311, 23.079], [9.459, 3.815, 21.499], [5.457, 7.312, 23.077], [8.818, 5.69, 16.644], [0.216, 3.812, 23.08], [5.218, 3.086, 17.754], [0.213, 7.31, 23.082], [10.19, 8.753, 15.311], [1.362, 5.558, 23.502], [8.402, 9.116, 19.966], [1.362, 2.065, 23.495], [2.421, 3.616, 17.997], [3.493, 1.944, 19.895], [9.192, -0.231, 15.824], [2.798, 5.562, 21.971], [8.048, 9.063, 21.98], [4.165, 2.063, 23.44], [9.474, 3.842, 19.405], [6.606, 2.062, 23.5], [4.131, 7.571, 14.95], [2.006, 2.138, 15.884], [8.05, 2.062, 21.979], [8.667, 3.733, 16.106], [2.797, 2.064, 21.966], [8.127, 0.109, 17.821], [8.289, 1.99, 19.902], [9.46, 7.31, 21.498], [8.213, 5.654, 19.773], [1.515, 5.509, 18.041], [6.552, 9.195, 17.59], [4.207, 7.311, 21.488], [6.657, 10.387, 13.096], [6.624, 4.651, 16.013], [8.11, 5.056, 12.343], [0.512, 7.317, 17.684], [2.186, 9.376, 16.024], [2.818, 0.51, 17.998], [10.271, 6.729, 15.513], [3.408, 0.418, 15.583], [4.003, 5.249, 16.422], [6.901, 1.8, 18.314], [0.874, 2.053, 17.406], [5.764, 7.189, 16.916], [5.858, 8.742, 14.452], [3.82, 4.678, 12.047], [5.168, 9.929, 16.25], [1.418, 3.434, 13.7], [9.665, 4.53, 14.509], [2.004, 1.911, 12.141], [4.493, 2.851, 15.242], [1.437, 5.423, 15.976], [6.568, 9.009, 11.363], [3.192, 5.194, 13.66]]}, "run_times": ["melt and quench of 2 cells with the learned potential PET-MAD, 64 runs (166 atoms): 3,004 to 6,030 s each on 4 vCPUs (AMD EPYC).", "r²SCAN relaxation, 127 runs (166 atoms): 113 to 1,209 s each on 16 vCPUs (AMD EPYC, Intel Xeon).", "HSE06 single point, 4 runs (166 atoms): 428 to 587 s each on 16 vCPUs (AMD EPYC)."]}